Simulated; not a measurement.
{"step": "Ta(CH3)3Cl2* → Ta(CH3)3Cl* + Cl*", "covered_by": "CH3CH(CH2)CH3*, 5 in the cell, or 3.6 a nm²", "abbreviations": {"CH3CH(CH2)CH3": "isobutyl, C4H9"}, "face": "Al₃Ta(110)", "about": "Part of a network of reactions for the thermal atomic layer deposition of Al3Ta on itself. The slab was cut from the crystal at rev-vdW-DF2's lattice (a = 3.846, c = 8.550 Å), and is 8.1 Å thick, with its lowest 57% of atoms held and Al outermost. In rev-vdW-DF2 it had the lowest surface energy of 23 endings of 9 low-index faces that aren't polar, each in its smallest cell, at chemical potentials midway between those of the film's equilibria with its two neighbouring solids. In rev-vdW-DF2's tests of this slab with Cl, CO and an adatom, a finer k-mesh than the energies' moved an energy of adsorption by up to 0.01 eV (0.7%), a wider cell (where the site was the same) by 0.01 eV (0.6%), and more held layers by 0.04 eV (2.3%), where the percentages are of those energies' mean size.", "method": "Plane-wave PAW DFT in our DFT code. rev-vdW-DF2 made the structures and vibrations, from starts that learned potentials proposed, and r²SCAN+rVV10, optB88-vdW and RPBE are single points on those structures. optB88-vdW is close kin to rev-vdW-DF2, so their agreement shows little. RPBE has no dispersion, so it binds large fragments too weakly, to the slab and to each other. A star marks what is adsorbed. Energies are electronic, with no zero-point energy unless they say so. PET-MAD ran with D3 dispersion. The slab is Al66Ta18, with its lowest 48 atoms held, in a cell of 1.40 nm² by 30 Å, with a dipole correction. Its k-mesh is 2×2 shifted for structures and 3×3 for energies, which are extrapolated from a Gaussian smearing of 0.2 eV. Each energy had a search for lower electronic states. rev-vdW-DF2's also tested for a magnet, and the other methods have spin only where it found one. In a bond or a structure the slab's atoms are marked (s) and the layer's (l), and z is from the slab's highest atom under the layer alone. Atoms count as bonded within 1.22 times the sum of their covalent radii plus 0.1 Å, and hollows of different stacking aren't told apart. Wavenumbers are with the slab held still, so by the reduced mass the stretch of a bond to one of its atoms is too low, by up to about half where that atom is much the lighter. The layer is held still too, so the stretch of a heavy atom's bond to one of its light atoms can be several times too low. The layer's copies are spectators, and whatever the equation names is added to them. Every structure has that same count, which stay whole on the slab but are arranged anew, and its energy is taken against the layer alone, as its own search arranged it, which needn't be the lowest way. What is added can squeeze the spectators into the rest of a small cell, which can cost more than on a wide face at this coverage. Only a metal atom that is added, bare or in a complex, may bond to spectators, and not if one of its ligands is their like. Any other bond to one counts as another species, and so as another step. Whether such a layer would form, or last at a process's temperature, isn't tested here. Each reactant and product is at its lowest found, in a cell of its own with the whole layer. But Ta(CH3)3Cl2* was sought by landing the free molecule, so a lower form may lie behind a barrier. A path may pass through such a form, and the values still count from the given one.", "the_layer_alone_in_rev-vdW-DF2": {"copies_by_their_bonds": {"C to 1 Al": 5}}, "search": "The learned potential PET-MAD began 18 scans and 40 guesses with the bonds half made, tried tops in 80 further arrangements of the spectators, and refined the lowest. DFT tried 3 of its lowest paths, and a lower one may exist. Moves between sites, of the spectators too, are taken to be faster than the step.", "known_errors": ["Against 15 barriers of small molecules on Ru, Rh, Ir and NiAl, derived from measurements (three are those of functionals that match molecular beams, one of them RPBE), the mean absolute error was 0.41 eV (46% of the mean size) in rev-vdW-DF2, 0.50 (55%) in r²SCAN+rVV10, 0.35 (39%) in optB88-vdW and 0.16 (18%) in RPBE. On average rev-vdW-DF2 put the 7 from the gas 0.56 eV (77%) too low, the 5 splittings on the surface 0.29 eV (31%) too low and the 3 recombinations 0.28 eV (22%) too high. In rev-vdW-DF2, 29 differences between them of over 0.2 eV (0.87 on average) were 58% off, and 86% had the right sign. So rev-vdW-DF2 missed our pass mark (0.2 eV and 25%, with differences under 50% off and 85% right in sign). RPBE met it. Trends between faces are barely tested. No measured case had a halogen, a precursor or a large ligand, or was on Mo or a silicide.", "In all 26 whole reactions that were checked against tabulated enthalpies (of metal halides, carbonyls and RuO₄), all four methods put the way from the gaseous precursor to the film too far uphill, by a mean 1.6 to 1.9 eV a molecule (47% to 57% of the mean size). Their spread doesn't show this error, and how it's shared among the steps is unknown.", "That check is of clean faces. Among spectators only two values were checked, water's binding among O on Ru and CO's barrier to burning among O on Rh (with 0.44 of a layer, against the measured 0.5), and the mean absolute error was 0.18 eV (20% of the mean size) in rev-vdW-DF2, 0.33 (37%) in r²SCAN+rVV10, 0.18 (21%) in optB88-vdW and 0.27 (30%) in RPBE. These are too few for a pass.", "A lower arrangement may exist. A fragment that is no step's reactant has seldom had such a start.", "Of 161 random states and tops on covered faces, a search twice as long from another seed found one lower by over 0.1 eV for 29 (18%), by 1.12 eV at most, and only a higher one for 25. It found one for 1 of the 2 that had none.", "In 14 random cases with no spin in the narrower cells, VASP's r²SCAN+rVV10 gave the saddles' heights over their two ends within 0.008 eV of this program's on average (1.0% of their mean size), and 0.04 eV at worst."], "outcome": "The top is a saddle that was converged on DFT's forces, with a negative curvature along its mode. DFT relaxations from its two sides gave the structures before and after it. Those could stop at 0.05 eV/Å, so either may be a shelf and no true minimum.", "top_above_the_reactants_eV": {"covered": {"rev-vdW-DF2": 1.02, "r²SCAN+rVV10": 1.03, "optB88-vdW": 1.0, "RPBE": 1.41, "range": "0.41 eV, 37% of their mean size (0.03 eV without RPBE)"}, "clean": {"rev-vdW-DF2": 0.26, "r²SCAN+rVV10": 0.36, "optB88-vdW": 0.23, "RPBE": 0.6}}, "top_above_the_free_molecule_eV": {"covered": {"rev-vdW-DF2": 0.58, "r²SCAN+rVV10": 0.52, "optB88-vdW": 0.31, "RPBE": 2.08, "range": "1.77 eV, 203% of their mean size (0.27 eV without RPBE)", "signs": "agree"}, "clean": {"rev-vdW-DF2": -0.31, "r²SCAN+rVV10": -0.21, "optB88-vdW": -0.43, "RPBE": 0.79}}, "rise_of_the_top_from_the_clean_face_eV": {"rev-vdW-DF2": 0.88, "r²SCAN+rVV10": 0.73, "optB88-vdW": 0.74, "RPBE": 1.29, "range": "0.56 eV, 62% of their mean size (0.15 eV without RPBE)", "signs": "agree"}, "rates": {"about": "By transition-state theory, at kT/h over the highest in free energy of the top and the two sides, with no tunnelling, diffusion or count of equivalent paths. Where two fragments meet, a constant is per site, and is to be multiplied by both coverages. The adsorbate's atoms vibrate harmonically on a rigid slab, with imaginary modes and those under 50 cm⁻¹ raised to that, which understates the entropy of what is loosely bound. They leave out the layer's own vibrations and the entropy of its arrangements. The products apart have no energy here, so no rise to them is counted.", "°C": [200, 300, 400], "forward": {"rev-vdW-DF2_zero_point_change_to_the_top_eV": -0.1, "rev-vdW-DF2_prefactor_over_the_top_at_300_°C_per_s": "7.9e+12", "log10_rate_constant_per_s": {"rev-vdW-DF2": [3.0, 4.8, 6.1], "r²SCAN+rVV10": [2.9, 4.7, 6.0], "optB88-vdW": [3.2, 4.9, 6.2], "RPBE": [-1.1, 1.4, 3.2], "range": [4.3, 3.5, 3.0], "range_without_RPBE": [0.3, 0.2, 0.2]}}, "from_the_gas": {"about": "Of an ideal gas that is trapped at every collision, and then either leaves or takes this step, on 15 sites a nm². It assumes a free way to where the path begins, which may be a ready hole in the layer, so the real chance may be orders of magnitude lower.", "collisions_per_site_and_s_at_10_Pa": [4700.0, 4300.0, 3900.0], "log10_chance_per_collision_if_the_way_in_is_free": {"rev-vdW-DF2": [-10.4, -9.2, -8.4], "r²SCAN+rVV10": [-9.8, -8.8, -8.0], "optB88-vdW": [-7.5, -6.9, -6.4], "RPBE": [-26.4, -22.4, -19.6], "range": [18.9, 15.5, 13.2], "range_without_RPBE": [2.9, 2.3, 2.0]}}}, "in_rev-vdW-DF2": {"apart": {"Ta(CH3)3Cl2*": "it lies clear of the slab"}, "along_the_path": {"before": {"eV_against_the_top_on_the_structures_mesh": -0.7, "parting_Ta1–Cl15_Å": 2.34, "bonded": "it lies clear of the slab"}, "top": {"eV_against_the_top_on_the_structures_mesh": 0.0, "parting_Ta1–Cl15_Å": 4.01, "bonded": "Cl to 1 Al"}, "after": {"eV_against_the_top_on_the_structures_mesh": -0.01, "parting_Ta1–Cl15_Å": 4.22, "bonded": "Cl to 2 Al"}}, "at_the_top": {"bonds_to_the_slab_Å": {"Cl15–Al(s)": [2.32]}, "own_bonds_Å": {"Ta1–C2": 2.1, "Ta1–C6": 2.08, "Ta1–C10": 2.1, "Ta1–Cl14": 2.27}, "bader_charge_e": -0.45, "bader_charges_e": {"Ta1": 2.09, "C2": -0.51, "C6": -0.52, "C10": -0.49, "Cl14": -0.55, "Cl15": -0.84}, "work_function_eV": {"the_layer_alone": 4.43, "with_it": 3.83}, "moment_of_the_cell_μB": 0.53, "wavenumbers_cm-1": "16 22 26 29 58 59 83 97 113 119 139 146 151 164 165 184 215 379 386 413 445 472 518 553 559 566 584 1144 1148 1155 1329 1333 1339 1345 1349 1354 2883 2886 2889 2953 2963 2964 2978 2986 2993", "to_the_nearest_spectators_Å": ["H9–H(l) 2.16", "H5–H(l) 2.23", "H3–H(l) 2.28"], "structure_Å": "Ta1 0.00 0.00 5.55; C2 -1.15 1.25 4.32; H3 -2.23 1.04 4.35; H4 -0.80 1.12 3.28; H5 -0.99 2.31 4.60; C6 0.31 -1.77 4.49; H7 0.55 -2.64 5.12; H8 1.13 -1.62 3.75; H9 -0.60 -2.00 3.91; C10 1.90 0.86 5.83; H11 2.32 1.04 4.82; H12 1.84 1.83 6.35; H13 2.60 0.20 6.38; Cl14 -1.04 -0.32 7.55; Cl15 1.62 0.48 1.91; Al(s) 0.66 0.74 -0.17; H(l) -1.95 -2.65 2.37; H(l) -1.98 4.20 5.23; H(l) -3.21 -0.63 3.16"}}, "notes": ["Ta(CH3)3Cl2* is bound differently on the clean face (Cl to 1 Al), so the two faces' values are of unlike states.", "The two faces' tops are bound in unlike ways, so their difference includes a change of path.", "In RPBE the reactant lies above the free molecule at this structure, so barriers and rates from that state mean little there."], "doubts": ["Some of these results are doubtful; see the notes after them."], "notes_on_the_results": {"doubts": ["On a rigid slab the saddle has no imaginary mode, so its lowest one is left out of the rates."]}, "run_times": ["a search for a fragment's layers with the learned potential PET-MAD (214 atoms): 9,356 s on 16 vCPUs (AMD EPYC).", "anneals by molecular dynamics, and relaxations with a learned potential, and not DFT (149 atoms): 115 s on one shared H100.", "relaxations with a learned potential, and not DFT (149 atoms): 2 s on one shared H100.", "rev-vdW-DF2 relaxation of a slab in our DFT code, 5 runs (149 atoms): 161 to 402 s each on 16 vCPUs (AMD EPYC, Intel Xeon).", "rev-vdW-DF2 single point on a slab in our DFT code, with a search for lower electronic states, 3 runs (149 atoms): 29 to 351 s each on 16 vCPUs (AMD EPYC).", "a search for a fragment's poses with the learned potential PET-MAD (99 atoms): 643 s on 16 vCPUs (AMD EPYC).", "a search for a step's saddles with the learned potential PET-MAD, 2 runs (99 to 164 atoms): 2,083 to 3,522 s each on 16 vCPUs (AMD EPYC, Intel Xeon).", "a search for a fragment's poses among spectators with the learned potential PET-MAD (164 atoms): 1,244 s on 16 vCPUs (Intel Xeon).", "rev-vdW-DF2 search for a saddle and its ends in our DFT code, with the learned potential PET-MAD choosing the steps (164 atoms): 2,286 s on 16 vCPUs (AMD EPYC).", "r²SCAN+rVV10 single point on a slab in our DFT code, with a search for lower electronic states (149 atoms): 434 s on 16 vCPUs (Intel Xeon).", "optB88-vdW single point on a slab in our DFT code, with a search for lower electronic states (149 atoms): 78 s on 16 vCPUs (AMD EPYC).", "RPBE single point on a slab in our DFT code, with a search for lower electronic states (149 atoms): 84 s on 16 vCPUs (Intel Xeon).", "rev-vdW-DF2 single point on a slab in our DFT code, with a search for lower electronic states (164 atoms): 228 s on 32 vCPUs (AMD EPYC).", "r²SCAN+rVV10 single point on a slab in our DFT code, with a search for lower electronic states (164 atoms): 449 s on 32 vCPUs (Intel Xeon).", "optB88-vdW single point on a slab in our DFT code, with a search for lower electronic states (164 atoms): 279 s on 32 vCPUs (Intel Xeon).", "RPBE single point on a slab in our DFT code, with a search for lower electronic states (164 atoms): 159 s on 32 vCPUs (AMD EPYC).", "rev-vdW-DF2 force constants of an adsorbate by finite differences in our DFT code, 3 runs (164 atoms): 1,663 to 1,760 s each on 16 vCPUs (Intel Xeon)."]}